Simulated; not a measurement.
{"formula": "Li2Sb", "space_group": "P-62c", "property": "electric field gradients and quadrupole couplings", "method": {"name": "r²SCAN", "program": "dft", "known_error": "In our tests on 74 crystals, 83 quadrupole couplings of various elements lay typically 10% from the measured ones, and within 25% four times in five, though small ones can be far off."}, "notes": ["The gradients are for atoms at rest. Vzz is the tensor's principal value of largest size. A coupling is the size of eQVzz/h, for the isotope's tabulated quadrupole moment Q (Stone, IAEA, INDC(NDS)-0833, 2021). A site's number counts its element's sites in the structure's order.", "Spin–orbit coupling is left out, which can move the gradients at and beside Sb. In our tests it moved some heavy elements' by next to nothing, and Bi's in Bi₂Se₃ by over half."], "caution": "Some of these results are doubtful; see the notes after them.", "values": {"sites": {"Li1": {"Vzz_1e21_V_per_m2": 0.09, "asymmetry": 0.01, "isotope": "7Li", "quadrupole_coupling_size_MHz": 0.083, "highest_NQR_line_MHz": 0.041}, "Li2": {"Vzz_1e21_V_per_m2": -0.02}, "Sb1": {"Vzz_1e21_V_per_m2": 44.9, "asymmetry": 0.0, "Vzz_axis": "along c", "isotope": "121Sb", "quadrupole_coupling_size_MHz": 589, "highest_NQR_line_MHz": 177}, "Sb2": {"Vzz_1e21_V_per_m2": 47.2, "asymmetry": 0.0, "Vzz_axis": "along c (towards a neighbouring Sb)", "isotope": "121Sb", "quadrupole_coupling_size_MHz": 619, "highest_NQR_line_MHz": 186}}}, "structure": {"cell": {"a": 7.941, "c": 6.521}, "sites": [["Li", "6g", 0.2915, 0, 0], ["Li", "6h", 0.0091, 0.6357, 0.25], ["Sb", "2b", 0, 0, 0.25], ["Sb", "4f", "1/3", "2/3", 0.5223]], "relaxed_in": "r²SCAN", "starting_structure": "a measured one from the Crystallography Open Database"}, "ground_state": {"method": "r²SCAN", "program": "dft", "energy_above_hull_meV_per_atom": 0, "magnetic_order": "none"}, "notes_on_the_results": {"notes": ["By Löwdin's projections, Sb1's p orbital along the axis of Vzz holds 1.10 electrons, and the two across it 1.67 each on average; Sb2's p orbital along the axis of Vzz holds 1.02 electrons, and the two across it 1.66 each on average. These counts move charge from anions to cations, so they compare only between sites with like neighbours, and to about 0.03 electron. In our tests such counts followed large changes of a gradient, but not always those of about 10%.", "At Li1 and Li2, a coarser mesh of k-points may change the gradient by up to a quarter, or by 0.04 × 10²¹ V/m² where it is small.", "At Li2 the asymmetry comes out as 0.43, and 7Li's coupling and highest NQR line as 0.015 and 0.008 MHz. Only Vzz is given as a value, and it shows only that the gradient is near zero, since in a metal so small a one may be mostly the k-mesh's noise."]}, "run_times": {"this_property": ["r²SCAN single point with electric field gradients, 2 runs (18 atoms): 9 s (392 k-points) and 13 s (640 k-points) on 16 vCPUs (AMD EPYC).", "r²SCAN single point (18 atoms, 392 k-points): 15 s on 16 vCPUs (AMD EPYC).", "Together these used 9.9 vCPU-minutes."]}}